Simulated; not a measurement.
{"formula": "Ca2Pt4Al3Sn", "space_group": "P-4m2", "property": "Bader charges", "method": {"name": "r²SCAN, with Bader's analysis of the density", "program": "our DFT code", "known_error": "In our tests on over 100 crystals, our DFT code's and VASP's mean charges of an element differed by 0.01 e in the median, and by about 0.3 e at most, in perchlorates, where our DFT code's match a calculation with all the electrons."}, "notes": ["Sites are numbered by element in the order of the structure's list, and are given only where an element's atoms differ by 0.05 e or more.", "A Bader charge is not an oxidation state: in a salt it's usually smaller, and in an alloy it also counts how the atoms share the space.", "Our own script averages the atoms' charges, and gives any maximum of the density on a bond between two like atoms of a non-metal or metalloid to those atoms.", "Electrons between the atoms, as in an electride, count as an atom's unless the density has a maximum there.", "The values leave out spin–orbit coupling."], "structure": {"cell": {"a": 4.367, "c": 10.244}, "sites": [["Ca", "2g", 0, 0.5, 0.2394], ["Pt", "1a", 0, 0, 0], ["Pt", "1b", 0.5, 0.5, 0], ["Pt", "2g", 0, 0.5, 0.6426], ["Al", "1c", 0.5, 0.5, 0.5], ["Al", "2g", 0, 0.5, 0.8806], ["Sn", "1d", 0, 0, 0.5]], "relaxed_in": "r²SCAN", "starting_structure": "a calculated one from the Alexandria database"}, "values": {"mean_charges_e": {"Ca": 1.47, "Pt": -2.25, "Al": 1.87, "Sn": 0.47}, "charges_of_unlike_sites_e": {"Pt1": -1.96, "Pt2": -1.98, "Pt3": -2.54, "Al1": 1.71, "Al2": 1.95}, "mean_basin_volumes_Å3": {"Ca": 13.7, "Pt": 31.3, "Al": 7.4, "Sn": 20.2}}, "ground_state": {"method": "r²SCAN", "program": "our DFT code", "energy_above_hull_meV_per_atom": 61, "magnetic_order": "none"}, "run_times": {"this_property": ["Our DFT code, r²SCAN single point with Bader charges (10 atoms, 432 k-points): 37 s on 4 vCPUs (AMD EPYC)."]}}